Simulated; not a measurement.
{"formula": "BaPdPtZn", "space_group": "R3m", "property": "Bader charges", "method": {"name": "r²SCAN, with Bader's analysis of the density", "program": "our DFT code", "known_error": "In our tests on over 100 crystals, our DFT code's and VASP's mean charges of an element differed by 0.01 e in the median, and by about 0.3 e at most, in perchlorates, where our DFT code's match a calculation with all the electrons."}, "notes": ["A Bader charge is not an oxidation state: in a salt it's usually smaller, and in an alloy it also counts how the atoms share the space.", "Our own script averages the atoms' charges, and gives any maximum of the density on a bond between two like atoms of a non-metal or metalloid to those atoms.", "Electrons between the atoms, as in an electride, count as an atom's unless the density has a maximum there.", "The values leave out spin–orbit coupling."], "values": {"mean_charges_e": {"Ba": 1.28, "Pd": -0.56, "Pt": -1.02, "Zn": 0.3}, "mean_basin_volumes_Å3": {"Ba": 28.0, "Pd": 23.1, "Pt": 26.4, "Zn": 16.5}}, "structure": {"cell": {"a": 4.454, "c": 16.409}, "sites": [["Ba", "3a", 0, 0, 0], ["Pd", "3a", 0, 0, 0.1934], ["Pt", "3a", 0, 0, 0.8044], ["Zn", "3a", 0, 0, 0.4929]], "relaxed_in": "r²SCAN", "starting_structure": "a calculated one from the Alexandria database"}, "ground_state": {"method": "r²SCAN", "program": "our DFT code", "energy_above_hull_meV_per_atom": 71, "magnetic_order": "none"}, "run_times": {"this_property": ["Our DFT code, r²SCAN single point with Bader charges (4 atoms, 2,560 k-points): 31 s on 4 vCPUs (AMD EPYC)."]}}